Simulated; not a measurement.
{"material": "amorphous Ta₅₈La₄₂ oxide", "family": "amorphous high-κ oxides", "design": {"base": "Ta", "second": "La", "second_percent": 42, "third": null, "third_percent": 0, "fourth": null, "fourth_percent": 0, "nitrogen": 0}, "nominal_atomic_percent": {"La": 13.64, "O": 67.53, "Ta": 18.83}, "method": "One cell of this glass, which learned potentials quenched from the melt and DFT then relaxed. One cell's values scatter about the glass's. Springs kept the hot anions from pairing. So fast a quench leaves more disorder than a real glass has, and the composition may really crystallise or unmix. VASP then calculated the cells in r²SCAN+rVV10 at one k-point, without spin. A cell counts as relaxed if no force is over 0.15 eV/Å. A learned potential proposes how the ions follow a strain or a field, and directions in which it slides are pinned. That can leave one cell's modulus a fifth too high. The moduli are Voigt's averages, an upper bound. Neighbours are counted within 1.32 times the cation's usual distance to its three nearest anions, and their means are over the cations. The mean bond length averages each kind of bond's median. The formation energy is from the elements' crystals and molecules, whose runs had their own cutoff and k-meshes, with no correction. The electrons' responses are plain r²SCAN's. The spectrum is of independent electrons on a finer mesh, with the empty bands raised by HSE06's shift. Tauc's line is fitted where α is 30,000 to 200,000 per cm, and no gap is given where it ends well below the cells' lowest transitions. The index is at 633 nm, from ε∞ in a finite field, with that spectrum's dispersion.", "check_against_measurements": {"summary": "Against measurements on dense films and bulk glasses of oxides and oxynitrides, this method's mean error, and its root-mean-square error in a change, were: density 1% low and 5% (45 cases); Young's modulus 18% low and 21% (29 cases); index 1% high and 3% (34 cases); dielectric constant κ 3% low and 37% (76 cases); Tauc gap 13% low and 23% (31 cases, and 1 with no value). Over amorphous materials of all sorts, they were 1% high and 2% for 50 bond lengths, and 1% high and 13% for 53 coordination numbers. No formation energy or thermal conductivity was compared.", "properties": {"density": {"bar": "met", "least_change_taken_as_resolved": "12%"}, "Young's modulus": {"bar": "missed, with an error in a change of 21% (23% among films), against a bar of 11% and 64% for predicting no change", "least_change_taken_as_resolved": "26%"}, "refractive index": {"bar": "missed, with an error in a change of 4.1% among films, against a bar of 3.5% and 19% for predicting no change", "least_change_taken_as_resolved": "7%"}, "dielectric constant κ": {"bar": "missed, with an error in a change of 37% (45% among films), against a bar of 15% and 90% for predicting no change", "least_change_taken_as_resolved": "57%"}, "Tauc gap": {"bar": "missed, with an error in a change of 23%, against a bar of 9% and 39% for predicting no change", "least_change_taken_as_resolved": "26%"}, "mean bond length": {"bar": "missed, with an error in a change of 2.7% among films, against a bar of 2% and 22% for predicting no change", "least_change_taken_as_resolved": "4%"}, "mean coordination number": {"bar": "missed, with an error in a change of 13% (15% among films), against a bar of 10% and 69% for predicting no change", "least_change_taken_as_resolved": "17%"}}}, "known_limit": "In the comparison with measurements, five of nine films with much La or Zr had a calculated κ of 1.6 to 1.8 times the measured one, though two of LaLuO₃ had a third too little. So a rise in κ that comes from adding either may not be real.", "atoms_in_the_cell": {"La": 14, "O": 66, "Ta": 18}, "density_g_per_cm3": 7.15, "youngs_modulus_gpa": 85.85, "mean_coordination": 6.406, "mean_bond_length_angstrom": 2.234, "formation_energy_ev_per_atom": -3.388, "static_dielectric_constant": 20.115, "refractive_index": 2.05, "tauc_gap_ev": 5.096, "bulk_modulus_gpa": 85.038, "shear_modulus_gpa": 32.232, "electronic_dielectric_constant": 4.059, "hse06_gap_between_levels_at_gamma_ev": 4.832, "failures": [], "structure_from_the_learned_potential": {"cubic_cell_side_angstrom": 11.374, "positions_angstrom": {"La": [[10.841, 6.659, 5.806], [7.691, 4.687, 2.374], [6.351, 0.231, 7.051], [0.087, 2.362, 0.957], [4.827, 3.646, 11.328], [1.823, 8.866, 3.365], [10.77, 6.627, 0.689], [9.623, 8.697, 8.842], [5.51, 10.115, 3.496], [1.13, 4.861, 9.346], [10.105, 10.897, 4.562], [11.04, 10.398, 0.567], [5.932, 9.155, 10.984], [7.019, 5.517, 6.023]], "O": [[10.24, 8.58, 11.038], [1.513, 9.255, 9.095], [0.302, 4.146, 5.785], [6.875, 2.599, 1.065], [8.219, 4.785, 8.125], [7.664, 7.453, 9.998], [3.261, 4.827, 1.29], [3.097, 5.361, 3.776], [0.776, 9.976, 5.325], [4.073, 8.048, 3.151], [10.153, 6.132, 9.554], [0.046, 5.442, 3.477], [3.112, 10.848, 3.685], [3.229, 9.323, 6.769], [1.058, 3.104, 3.099], [9.497, 0.964, 0.864], [3.978, 7.815, 9.036], [2.232, 1.19, 1.484], [10.528, 2.002, 4.917], [4.612, 10.674, 1.345], [1.972, 2.839, 7.74], [5.857, 9.563, 5.9], [7.261, 7.418, 4.403], [0.688, 4.579, 0.796], [1.121, 0.102, 7.65], [3.438, 4.153, 9.426], [5.611, 4.368, 7.538], [4.381, 6.853, 6.203], [8.16, 2.209, 9.772], [0.042, 2.689, 10.019], [8.467, 10.117, 6.958], [6.679, 4.544, 10.135], [0.433, 0.155, 2.973], [1.509, 6.844, 10.524], [7.046, 8.932, 1.872], [7.843, 10.014, 4.242], [10.026, 9.407, 2.48], [9.007, 6.727, 2.367], [1.872, 9.41, 0.628], [3.65, 4.025, 5.956], [10.7, 1.927, 7.604], [5.691, 5.786, 1.779], [9.064, 4.741, 4.724], [1.746, 1.396, 5.263], [5.384, 2.301, 8.903], [1.369, 0.425, 10.559], [8.875, 7.293, 6.9], [5.905, 0.978, 4.621], [7.458, 2.299, 6.995], [6.136, 3.9, 4.374], [3.775, 10.084, 10.314], [10.251, 11.159, 9.644], [9.605, 8.458, 4.813], [4.182, 1.494, 11.016], [4.066, 7.606, 0.343], [1.689, 7.255, 5.056], [9.709, 3.311, 2.431], [0.008, 8.403, 7.3], [8.828, 5.154, 0.257], [6.549, 7.566, 7.197], [4.465, 1.764, 6.603], [1.832, 5.759, 7.26], [3.697, 2.292, 3.461], [1.784, 6.842, 2.037], [5.767, 9.809, 8.538], [7.081, 11.181, 11.058]], "Ta": [[4.893, 8.491, 7.506], [1.416, 9.672, 7.098], [0.184, 0.972, 9.16], [7.881, 1.388, 0.058], [0.657, 2.414, 6.402], [8.462, 8.398, 3.006], [10.496, 3.722, 4.064], [7.066, 3.251, 8.519], [2.124, 1.005, 3.418], [4.033, 6.611, 1.923], [7.804, 8.654, 5.929], [2.544, 8.409, 10.395], [1.675, 4.913, 2.491], [4.917, 2.546, 4.82], [8.291, 5.716, 9.921], [3.303, 0.037, 0.226], [4.009, 3.291, 7.816], [2.899, 5.915, 5.727]]}}, "structure_relaxed_by_dft": {"cubic_cell_side_angstrom": 11.327, "positions_angstrom": {"La": [[10.803, 6.61, 5.826], [7.638, 4.649, 2.36], [6.297, 0.226, 7.04], [0.086, 2.341, 0.943], [4.829, 3.644, 11.271], [1.768, 8.863, 3.335], [10.735, 6.6, 0.742], [9.601, 8.677, 8.821], [5.496, 10.091, 3.452], [1.112, 4.841, 9.337], [10.049, 10.871, 4.584], [10.991, 10.352, 0.568], [5.917, 9.098, 10.93], [7.012, 5.476, 6.002]], "O": [[10.239, 8.528, 10.996], [1.46, 9.266, 9.083], [0.36, 4.132, 5.723], [6.833, 2.569, 1.051], [8.246, 4.745, 8.067], [7.665, 7.443, 9.964], [3.269, 4.806, 1.285], [3.107, 5.34, 3.765], [0.751, 9.936, 5.316], [4.066, 8.042, 3.152], [10.156, 6.1, 9.481], [0.038, 5.415, 3.42], [3.107, 10.806, 3.674], [3.228, 9.346, 6.772], [1.056, 3.072, 3.099], [9.451, 0.932, 0.911], [3.933, 7.767, 8.997], [2.202, 1.184, 1.479], [10.482, 1.988, 4.918], [4.614, 10.672, 1.305], [1.96, 2.812, 7.75], [5.847, 9.511, 5.87], [7.237, 7.383, 4.381], [0.721, 4.546, 0.776], [1.041, 0.143, 7.605], [3.441, 4.164, 9.396], [5.611, 4.321, 7.497], [4.326, 6.832, 6.211], [8.177, 2.202, 9.737], [11.287, 2.716, 9.986], [8.458, 10.097, 6.902], [6.674, 4.54, 10.06], [0.424, 0.128, 2.972], [1.494, 6.838, 10.503], [7.073, 8.917, 1.838], [7.838, 9.983, 4.188], [10.127, 9.203, 2.471], [8.937, 6.645, 2.356], [1.907, 9.441, 0.636], [3.624, 4.003, 5.955], [10.598, 1.962, 7.581], [5.672, 5.78, 1.739], [9.018, 4.718, 4.717], [1.762, 1.393, 5.261], [5.395, 2.274, 8.876], [1.309, 0.464, 10.516], [8.839, 7.266, 6.904], [5.87, 0.96, 4.601], [7.444, 2.264, 6.933], [6.112, 3.888, 4.349], [3.757, 10.068, 10.22], [10.125, 11.121, 9.627], [9.557, 8.405, 4.811], [4.069, 1.539, 10.916], [4.036, 7.614, 0.341], [1.662, 7.222, 5.019], [9.662, 3.285, 2.414], [0.018, 8.364, 7.279], [8.821, 5.122, 0.243], [6.529, 7.522, 7.152], [4.419, 1.729, 6.582], [1.761, 5.754, 7.24], [3.679, 2.3, 3.434], [1.802, 6.815, 2.036], [5.776, 9.736, 8.513], [7.047, 11.121, 10.96]], "Ta": [[4.862, 8.442, 7.465], [1.402, 9.662, 7.093], [0.099, 0.994, 9.128], [7.856, 1.358, 0.054], [0.646, 2.396, 6.398], [8.46, 8.339, 2.993], [10.451, 3.707, 4.045], [7.087, 3.222, 8.47], [2.104, 1.009, 3.413], [4.007, 6.608, 1.922], [7.77, 8.616, 5.909], [2.538, 8.393, 10.35], [1.691, 4.859, 2.482], [4.887, 2.538, 4.811], [8.294, 5.697, 9.865], [3.264, 0.04, 0.201], [4.002, 3.254, 7.81], [2.854, 5.878, 5.716]]}}, "run_times": ["melt and quench on the learned potential PET-MAD-S 1.6, 4 runs (98 to 99 atoms): 5,166 to 6,455 s each on 4 vCPUs (Intel Xeon).", "r²SCAN+rVV10 relaxation in VASP, 6 runs (98 to 99 atoms): 537 to 20,572 s each on 16 vCPUs (AMD EPYC, Intel Xeon).", "r²SCAN response to a field in VASP, 4 runs (98 to 99 atoms): 1,926 to 3,980 s each on 16 vCPUs (AMD EPYC).", "r²SCAN+rVV10 force constants in VASP, 4 runs (98 to 99 atoms): 919 to 1,114 s each on 16 vCPUs (AMD EPYC, Intel Xeon).", "r²SCAN+rVV10 elastic constants in VASP, 6 runs (98 to 99 atoms): 1,177 to 3,956 s each on 16 vCPUs (AMD EPYC, Intel Xeon).", "HSE06 levels in VASP, 4 runs (98 to 99 atoms): 301 to 461 s each on 16 vCPUs (AMD EPYC).", "r²SCAN optical spectrum in VASP, 4 runs (98 to 99 atoms): 917 to 1,857 s each on 16 vCPUs (AMD EPYC, Intel Xeon).", "melt and quench on the learned potential PET-MAD-S 1.6 (with VASP's single points, to correct its pressure), 2 runs (98 atoms): 5,837 to 5,846 s each on 4 vCPUs (AMD EPYC)."]}